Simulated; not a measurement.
{"formula": "Tl2SnO3", "space_group": "Pnma", "property": "electric field gradients and quadrupole couplings", "method": {"name": "r²SCAN", "program": "dft", "known_error": "In our tests on 74 crystals, 83 quadrupole couplings of various elements lay typically 10% from the measured ones, and within 25% four times in five, though small ones can be far off."}, "notes": ["The gradients are for atoms at rest. Vzz is the tensor's principal value of largest size. A coupling is the size of eQVzz/h, for the isotope's tabulated quadrupole moment Q (Stone, IAEA, INDC(NDS)-0833, 2021). A site's number counts its element's sites in the structure's order.", "Spin–orbit coupling is left out, which can move the gradients at and beside Tl and Sn. In our tests it moved some heavy elements' by next to nothing, and Bi's in Bi₂Se₃ by over half.", "We haven't compared a gradient at Tl1 and Tl2 with measurement, so the known error doesn't cover it.", "The remaining notes are on the crystal's structure and ground state.", "The gap in r²SCAN is typically 20 to 30% too narrow, by our tests."], "caution": "Some of these results are doubtful; see the notes after them.", "values": {"sites": {"Tl1": {"Vzz_1e21_V_per_m2": -19.8, "asymmetry": 0.66}, "Tl2": {"Vzz_1e21_V_per_m2": -15.9, "asymmetry": 0.16}, "Sn": {"Vzz_1e21_V_per_m2": 8.83, "asymmetry": 0.36}, "O1": {"Vzz_1e21_V_per_m2": 6.58, "asymmetry": 0.95, "Vzz_axis": "along b", "isotope": "17O", "quadrupole_coupling_size_MHz": 4.07, "highest_NQR_line_MHz": 1.09}, "O2": {"Vzz_1e21_V_per_m2": 5.18, "asymmetry": 0.28, "Vzz_axis": "towards a neighbouring Sn", "isotope": "17O", "quadrupole_coupling_size_MHz": 3.21, "highest_NQR_line_MHz": 0.948}, "O3": {"Vzz_1e21_V_per_m2": -4.22, "asymmetry": 0.22, "Vzz_axis": "at 67° to its shortest bond (to Sn)", "isotope": "17O", "quadrupole_coupling_size_MHz": 2.61, "highest_NQR_line_MHz": 0.777}}}, "structure": {"cell": {"a": 10.265, "b": 3.247, "c": 12.603}, "sites": [["Tl", "4c", 0.1416, 0.25, 0.1063], ["Tl", "4c", 0.2975, 0.25, 0.3469], ["Sn", "4c", 0.0348, 0.25, 0.6102], ["O", "4c", 0.049, 0.25, 0.3115], ["O", "4c", 0.2046, 0.25, 0.692], ["O", "4c", 0.3945, 0.25, 0.0123]], "relaxed_in": "r²SCAN", "starting_structure": "a calculated one from the Materials Project"}, "ground_state": {"method": "r²SCAN", "program": "dft", "energy_above_hull_meV_per_atom": 0, "magnetic_order": "none"}, "notes_on_the_results": {"notes": ["By Löwdin's projections, O1's p orbital along the axis of Vzz holds 1.57 electrons, and the two across it 1.72 each on average; O2's p orbital along the axis of Vzz holds 1.57 electrons, and the two across it 1.69 each on average; O3's p orbital along the axis of Vzz holds 1.75 electrons, and the two across it 1.64 each on average. These counts move charge from anions to cations, so they compare only between sites with like neighbours, and to about 0.03 electron. In our tests an imbalance of under 0.2 electron followed the gradient poorly.", "Where the asymmetry is near 1, Vzz's sign and axis say little."]}, "run_times": {"this_property": ["r²SCAN single point with electric field gradients (24 atoms, 108 k-points): 20 s on 16 vCPUs (AMD EPYC).", "r²SCAN single point (24 atoms, 108 k-points): 14 s on 16 vCPUs (AMD EPYC).", "Together these used 9.1 vCPU-minutes."]}}